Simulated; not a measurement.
{"formula": "Hf2CoIrSb2", "space_group": "Pm", "property": "orbital make-up of the electronic states", "method": {"name": "r²SCAN, with Löwdin's projections of the states", "program": "our DFT code", "known_error": "In our tests on 61 crystals, our DFT code and VASP agreed within 0.05 eV on a centre and 1 point on a share nine times in ten, but another choice of orbitals often changes a share by 10 to 60% of itself, and typically moves a centre by 0.1 eV, or by 0.3 for an early metal's d and 0.7 for a metal's p."}, "notes": ["Our DFT code projects the states on free atoms' orbitals, made orthogonal by Löwdin's method, and our own script averages over energy, so counts and shares are approximate.", "A shell's centre is the mean energy of the middle 80% of its filled states, over all its element's atoms, and its marks are the means around their 10% and 90% points. Its count includes its share of the bonds, so a formally empty shell has one too.", "Energies are from the valence-band top, and states are counted down to −12 eV, or −17 for Hf 5d, Sb 5s and Sb 5p. A shell may have gaps between its marks, so its centre is a mean and needn't be a level. Weight in a distant band can pull a mark far out, and the centre too.", "The shares of the highest filled and the lowest empty state are means over any states that are degenerate with them. Those within 0.3 eV can differ, since a flatter band nearby can outweigh that state.", "The rest of the states lies in shells that aren't named, such as most elements' outer s, or in no orbital, as between the atoms. Most metals' empty p shells aren't projected on, so their neighbours' counts and shares take in part of that weight.", "These states are calculated without spin–orbit coupling, which would split Hf 5d, Ir 5d and Sb 5p.", "The remaining notes are on the crystal's structure and ground state.", "r²SCAN puts the magnetic metals Cr, Fe and Co too low in energy beside many of their compounds, so one that has been made can seem unstable, most of all where that element is among its competing phases.", "With spin–orbit coupling a gap in r²SCAN is usually too narrow, so it needn't be nearer the real one than the gap without."], "caution": "The crystal's structure or ground state is in some doubt; see the notes after the results.", "structure": {"cell": {"a": 7.57, "b": 4.362, "c": 14.467, "beta": 99.87}, "sites": [["Hf", "1a", 0, 0, 0], ["Hf", "1a", 0.2432, 0, 0.751], ["Hf", "1a", 0.4921, 0, 0.5025], ["Hf", "1a", 0.7464, 0, 0.2433], ["Hf", "1b", 0.0041, 0.5, 0.5034], ["Hf", "1b", 0.2451, 0.5, 0.2434], ["Hf", "1b", 0.5001, 0.5, 0.0033], ["Hf", "1b", 0.7569, 0.5, 0.755], ["Co", "1a", 0.1851, 0, 0.565], ["Co", "1a", 0.6869, 0, 0.061], ["Co", "1a", 0.9389, 0, 0.8158], ["Co", "1b", 0.1853, 0.5, 0.0604], ["Ir", "1a", 0.4335, 0, 0.31], ["Ir", "1b", 0.4369, 0.5, 0.8148], ["Ir", "1b", 0.6867, 0.5, 0.5655], ["Ir", "1b", 0.9354, 0.5, 0.3107], ["Sb", "1a", 0.1236, 0, 0.3802], ["Sb", "1a", 0.3707, 0, 0.1182], ["Sb", "1a", 0.6342, 0, 0.8793], ["Sb", "1a", 0.8827, 0, 0.6305], ["Sb", "1b", 0.1183, 0.5, 0.8784], ["Sb", "1b", 0.3649, 0.5, 0.6249], ["Sb", "1b", 0.6232, 0.5, 0.3754], ["Sb", "1b", 0.8724, 0.5, 0.1182]], "relaxed_in": "r²SCAN", "starting_structure": "a calculated one from the Open Quantum Materials Database"}, "values": {"filled_shells": {"Hf 5d": {"electrons_per_atom": 3.1, "centre_eV": -2.41, "lower_mark_eV": -6.7, "upper_mark_eV": -0.5}, "Co 3d": {"electrons_per_atom": 8.1, "centre_eV": -1.42, "lower_mark_eV": -2.8, "upper_mark_eV": -0.7}, "Ir 5d": {"electrons_per_atom": 8.1, "centre_eV": -3.03, "lower_mark_eV": -4.8, "upper_mark_eV": -1.4}, "Sb 5s": {"electrons_per_atom": 1.5, "centre_eV": -10.27, "lower_mark_eV": -11.1, "upper_mark_eV": -6.7}, "Sb 5p": {"electrons_per_atom": 3.6, "centre_eV": -3.76, "lower_mark_eV": -5.8, "upper_mark_eV": -0.9}}, "shares_within_0.3_eV_of_the_valence_band_top_percent": {"Hf 5d": 61, "Sb 5p": 14, "Co 3d": 13, "Ir 5d": 6, "the rest": 6}, "shares_within_0.3_eV_of_the_conduction_band_bottom_percent": {"Co 3d": 38, "Hf 5d": 36, "Sb 5p": 13, "Ir 5d": 9, "Sb 5s": 1, "the rest": 3}, "shares_of_the_highest_filled_state_percent": {"Hf 5d": 72, "Sb 5p": 11, "Co 3d": 5, "Ir 5d": 5, "the rest": 7}, "shares_of_the_lowest_empty_state_percent": {"Co 3d": 42, "Hf 5d": 32, "Sb 5p": 12, "Ir 5d": 11, "the rest": 2}}, "ground_state": {"method": "r²SCAN", "program": "our DFT code", "energy_above_hull_meV_per_atom": 19, "magnetic_order": "none"}, "notes_on_the_results": {"notes": ["The remaining notes are on the crystal's structure and ground state.", "The ground state's band edges weren't searched for again with spin–orbit coupling, so its gap with that may be too wide.", "Without spin–orbit coupling, a narrow gap in r²SCAN of a compound of Sb, Te, Hg or Tl can be too wide as well as too narrow."]}, "run_times": {"this_property": ["Our DFT code, r²SCAN single point with density of states (24 atoms, 72 k-points, 416-point k-mesh for the density of states): 3.7 min on 16 vCPUs (AMD EPYC)."]}}